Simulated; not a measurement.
{"formula": "YbCu5", "space_group": "P6/mmm", "property": "orbital make-up of the electronic states", "method": {"name": "r²SCAN, with Löwdin's projections of the states", "program": "our DFT code", "known_error": "In our tests on 61 crystals, our DFT code and VASP agreed within 0.05 eV on a centre and 1 point on a share nine times in ten, but another choice of orbitals often changes a share by 10 to 60% of itself, and typically moves a centre by 0.1 eV, or by 0.3 for an early metal's d and 0.7 for a metal's p."}, "notes": ["Our DFT code projects the states on free atoms' orbitals, made orthogonal by Löwdin's method, and our own script averages over energy, so counts and shares are approximate.", "A shell's centre is the mean energy of the middle 80% of its filled states, over all its element's atoms, and its marks are the means around their 10% and 90% points. Its count includes its share of the bonds, so a formally empty shell has one too.", "Energies are from the Fermi level, and states are counted down to −12 eV, or −17 for Yb 5d. A shell may have gaps between its marks, so its centre is a mean and needn't be a level. Weight in a distant band can pull a mark far out, and the centre too.", "Densities of states are of both spins, and are converged to about 5%, except beside narrow peaks and in dips. Those at the Fermi level are averaged over about 0.1 eV, so beside a steep edge they take in its tail.", "The rest of the states lies in shells that aren't named, such as most elements' outer s, or in no orbital, as between the atoms. Most metals' empty p shells aren't projected on, so their neighbours' counts and shares take in part of that weight.", "The d shell of Yb is wide enough to take in part of the neighbours' states, so its weight in the filled states and at the Fermi level can be too high.", "These states are calculated without spin–orbit coupling, which would split Yb 4f.", "The remaining notes are on the crystal's structure and ground state.", "r²SCAN binds trivalent Yb too weakly, by about 0.6 eV for each Yb atom beyond its usual error, and divalent YbCl₂ by 0.4, in our tests against measurement. It also puts Yb's filled 4f levels too high, which narrows the gap of a compound of divalent Yb or closes it."], "caution": "The crystal's structure or ground state is in some doubt; see the notes after the results.", "structure": {"cell": {"a": 4.999, "c": 4.011}, "sites": [["Yb", "1a", 0, 0, 0], ["Cu", "2c", "1/3", "2/3", 0], ["Cu", "3g", 0.5, 0, 0.5]], "relaxed_in": "r²SCAN", "starting_structure": "a calculated one from the Alexandria database"}, "values": {"filled_shells": {"Yb 5d": {"electrons_per_atom": 2.2, "centre_eV": -3.54, "lower_mark_eV": -6.4, "upper_mark_eV": -0.4}, "Yb 4f": {"electrons_per_atom": 13.7, "centre_eV": -0.31, "lower_mark_eV": -0.4, "upper_mark_eV": -0.2}, "Cu 3d": {"electrons_per_atom": 9.8, "centre_eV": -3.24, "lower_mark_eV": -4.5, "upper_mark_eV": -2.1}}, "states_at_the_fermi_level_per_eV_per_atom": 0.64, "mean_states_per_eV_per_atom_in_ranges_from_the_fermi_level": {"−1.5 to 0 eV": 1.83, "−0.3 to 0 eV": 3.61, "0 to 0.3 eV": 0.51, "0 to 1.5 eV": 0.46}, "shares_at_the_fermi_level_percent": {"Yb 4f": 29, "Yb 5d": 23, "Cu 3d": 16, "the rest": 32}, "states_at_the_fermi_level_per_eV_per_atom_of_its_element": {"Yb 5d": 0.89, "Yb 4f": 1.11, "Cu 3d": 0.12}}, "ground_state": {"method": "r²SCAN", "program": "our DFT code", "energy_above_hull_meV_per_atom": 0, "magnetic_order": "none"}, "notes_on_the_results": {"notes": ["Within 1.5 eV of the Fermi level the density of states, per eV and atom and averaged over about 0.1 eV, is highest (10.82) at −0.30 eV. It stays above half of that from −0.42 to −0.23 eV. Within 1.5 eV of the Fermi level it is lowest (0.30) at −0.95 eV.", "The remaining notes are on the crystal's structure and ground state.", "Learned potentials relaxed some other structures of this formula and put them higher, and DFT didn't calculate them, so one may still be lower.", "Spin–orbit coupling takes the ground state's density of states at the Fermi level from 0.64 to 1.14 per eV per atom. So large a change may come from a sharp peak, and is then unreliable."]}, "run_times": {"this_property": ["Our DFT code, r²SCAN single point with density of states (6 atoms, 576 k-points, 3,600-point k-mesh for the density of states): 60 s on 4 vCPUs (Intel Xeon)."]}}